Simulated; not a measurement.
{"formula": "Ce4Si2O7S3", "space_group": "I4_1/amd", "property": "magnetic ground state among collinear orders", "method": {"name": "r²SCAN", "program": "dft", "known_error": "On compounds of Ce, Yb and the actinides in our tests, it told rightly whether a magnet has a net moment or is an antiferromagnet in 29 of 41, and gave moments to 30 of 43 that have no magnetic order. Its competing phases and elements may have used any of our builds. Put on one zero, their energies agreed within 0.13 meV per atom in nine of ten, but about one magnetic run in fifty ended in another state."}, "notes": ["The moments are spins alone, and a site's is that within a sphere whose radius is about 0.4 of its atom's shortest bond.", "A label such as Ce1 counts that element's sites, in the structure's order.", "r²SCAN leaves the 4f electron of trivalent Ce at the Fermi level, which can make an insulator a metal. A partly filled 4f shell has several states in r²SCAN, and a calculation can end in one that is up to 0.1 eV per atom above the lowest.", "Beside the open 4f shell of trivalent Ce, Eu or Yb, the gap in r²SCAN usually opens at the 4f levels, and was 4 to 8 times too narrow in our tests on five oxides.", "The moment on Ce is the spin alone, without the orbital moment, which opposes the spin and is usually larger."], "caution": "Some of these results are doubtful; see the notes after them.", "structure": {"origin_choice": 2, "cell": {"a": 12.065, "c": 14.293}, "sites": [["Ce", "16g", 0.171, 0.421, 0.875], ["Ce", "16h", 0, 0.0127, 0.3419], ["Si", "16h", 0, 0.1266, 0.0971], ["O", "8e", 0, 0.25, 0.1446], ["O", "16h", 0, 0.025, 0.1738], ["O", "32i", 0.1173, 0.1104, 0.043], ["S", "4a", 0, 0.75, 0.125], ["S", "4b", 0, 0.25, 0.375], ["S", "16f", 0.3508, 0, 0]], "relaxed_in": "r²SCAN", "starting_structure": "a measured one from the Crystallography Open Database"}, "values": {"magnetic_order": "antiferromagnetic", "kind_of_order_is_decided_in_this_method": false, "net_moment_μB_per_formula_unit": 0.0, "site_moments_μB": {"Ce1": [0.95, -0.95], "Ce2": [0.95, -0.95]}, "list_of_orders": [{"order": "the ground state's order (spins opposed in 1/4 of the Ce1–Ce2 pairs at 3.88 Å, half of the Ce1–Ce1 pairs at 4.04 Å, 3/4 of the Ce1–Ce2 pairs at 4.14 Å, 3/4 at 5.72 Å, all of the Ce2–Ce2 pairs at 5.72 Å and all of the Ce1–Ce1 pairs at 5.85 Å)", "energy_meV_per_magnetic_atom": -10.3}, {"order": "spins opposed in half of the Ce1–Ce2 pairs at 3.88 Å, all of the Ce1–Ce1 pairs at 4.04 Å, half of the Ce1–Ce2 pairs at 4.14 Å, half at 5.72 Å, none of the Ce2–Ce2 pairs at 5.72 Å and none of the Ce1–Ce1 pairs at 5.85 Å", "energy_meV_per_magnetic_atom": -10.1}, {"order": "spins opposed in half of the Ce1–Ce2 pairs at 3.88 Å, none of the Ce1–Ce1 pairs at 4.04 Å, half of the Ce1–Ce2 pairs at 4.14 Å, half at 5.72 Å, none of the Ce2–Ce2 pairs at 5.72 Å and none of the Ce1–Ce1 pairs at 5.85 Å", "energy_meV_per_magnetic_atom": -9.9}, {"order": "parallel spins", "energy_meV_per_magnetic_atom": 0}]}, "ground_state": {"method": "r²SCAN", "program": "dft", "energy_above_hull_meV_per_atom": 0}, "notes_on_the_results": {"notes": ["By their coarse meshes of k-points, the list's energies can be several meV off.", "The magnetic order is undecided, since the lowest states are too close to rank with confidence. One of them has a net moment of 2.0 μB per formula unit, and the values are for another. Spins are opposed in 1/4 of the Ce1–Ce2 pairs at 3.88 Å and in half of the Ce1–Ce1 pairs at 4.05 Å. The pairs that S bridges at over 140° are Ce–S–Ce at 5.73 Å (155 to 161°), 4/5 opposed; and Ce–S–Ce at 5.83 Å (180°) and 6.58 Å (144°), all opposed.", "This is the lowest state found from 79 collinear starts (one more did not converge). The list's distances and energies, per Ce, are from rougher runs with fewer k-points, on the structure relaxed from parallel spins. With the two compared states relaxed and with the full k-points, this state lies 10.5 meV per Ce below parallel spins. The gap depends on the order: in r²SCAN and on the same k-points, another state, with a net moment of 2.0 μB per formula unit, has a gap that is 0.07 eV narrower. The list leaves out further states, from −9.8 up.", "In our runs on such 4f spins, the parallel order and the best opposed one mostly lie within a few meV, so a difference this large probably comes from another filling of the 4f orbitals. So the order is in doubt.", "In its magnetic order, a distortion shifts atoms by up to 0.06 Å, which is averaged out in the structure that is given."]}}